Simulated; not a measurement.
{"formula": "Y2TiGaN", "space_group": "P4/mmm", "property": "magnetic ground state among collinear orders", "method": {"name": "r²SCAN", "program": "dft", "known_error": "On metals with no moment on V to Ni or in an f shell in our tests, it told rightly whether a magnet has a net moment or is an antiferromagnet in 4 of 7, gave moments to 7 of 18 that have no magnetic order, and made weak magnets' moments several times too large. Its competing phases and elements may have used any of our builds. Put on one zero, their energies agreed within 0.13 meV per atom in nine of ten, but about one magnetic run in fifty ended in another state."}, "notes": ["The moments are spins alone, and a site's is that within a sphere whose radius is about 0.4 of its atom's shortest bond.", "r²SCAN can give a metal moments that are too large, or that the real one lacks, and can choose the wrong order."], "caution": "Some of these results are doubtful; see the notes after them.", "structure": {"cell": {"a": 4.829, "c": 4.082}, "sites": [["Y", "2e", 0, 0.5, 0.5], ["Ti", "1a", 0, 0, 0], ["Ga", "1c", 0.5, 0.5, 0], ["N", "1b", 0, 0, 0.5]], "relaxed_in": "r²SCAN", "starting_structure": "a calculated one from the Alexandria database"}, "values": {"magnetic_order": "ferromagnetic", "kind_of_order_is_decided_in_this_method": true, "net_moment_μB_per_formula_unit": 1.71, "magnetisation_T": 0.21, "site_moments_μB": {"Y": 0.06, "Ti": 0.82, "Ga": -0.11, "N": -0.08}, "spin_polarisation_at_fermi_level_percent": -1, "list_of_orders": [{"order": "parallel spins", "energy_meV_per_magnetic_atom": 0}, {"order": "spins opposed in none of the Ti–Ti pairs at 4.08 Å and 1/4 at 4.83 Å", "energy_meV_per_magnetic_atom": 32}, {"order": "spins opposed in none of the Ti–Ti pairs at 4.08 Å and all at 4.83 Å", "energy_meV_per_magnetic_atom": 53}, {"order": "spins opposed in none of the Ti–Ti pairs at 4.08 Å and half at 4.83 Å", "energy_meV_per_magnetic_atom": 53}, {"order": "spins opposed in all of the Ti–Ti pairs at 4.08 Å and all at 4.83 Å (0.6 μB on Ti)", "energy_meV_per_magnetic_atom": 72}]}, "ground_state": {"method": "r²SCAN", "program": "dft", "energy_above_hull_meV_per_atom": 77}, "notes_on_the_results": {"notes": ["By their coarse meshes of k-points, the list's energies can be several meV off.", "The polarisation is averaged over about 0.1 eV, and is negative since it favours the minority spin.", "The pairs that N bridges at over 140° are Ti–N–Ti at 4.08 Å (180°).", "This is the lowest state found from eight collinear starts. The list's distances and energies, per Ti, are from rougher runs with fewer k-points, on the structure relaxed from parallel spins. With the two compared states relaxed and with the full k-points, the best other state of short period (spins opposed in none of the pairs at 4.08 Å and all at 4.83 Å) lies 48 meV per Ti higher. An order that turns over less often, as with two layers up and two down, or unevenly, as with one spin in four, lies closer to parallel spins, at +31 meV per Ti with the full k-points, but isn't counted as the best other state. The list leaves out further states, from +79 up."]}}